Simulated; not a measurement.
{"formula": "C", "space_group": "Fd-3m", "property": "relaxed structure and ground state", "method": {"name": "MS2", "program": "VASP 6.6.1", "in_general": "The crystal is relaxed with density functional theory in VASP, a plane-wave PAW code, using MS2, a meta-GGA functional, with spin. DFT starts from a learned potential's guess (PET-MAD or PET-OMat) where that lies near the starting structure, and from the starting structure too where the guess goes far. A few collinear magnetic orders are tried wherever a moment survives, and the relaxation keeps the starting symmetry unless such an order lowers it. All this is at 0 K, for perfectly ordered crystals, without zero-point energy, spin–orbit coupling, a Hubbard U or long-range dispersion forces. VASP gives the energies, forces and stresses, and our own optimiser moves the atoms and the cell, with the stress corrected for the finite cutoff. In our tests, runs on one structure settled in states up to 0.17 eV per atom apart, and volumes were up to 8% too small."}, "structure": {"origin_choice": 2, "cell": {"a": 3.551}, "sites": [["C", "8a", 0.125, 0.125, 0.125]], "relaxed_in": "MS2", "starting_structure": "a measured one from the Crystallography Open Database", "before_relaxation": {"space_group": "Fd-3m", "origin_choice": 2, "cell": {"a": 3.567}, "sites": [["C", "8a", 0.125, 0.125, 0.125]]}}, "values": {"volume_Å3_per_atom": 5.6, "density_g_per_cm3": 3.56, "formation_energy_eV_per_atom": 0.05, "band_gap_eV": 4.78, "least_direct_gap_eV": 6.68, "magnetic_order": "none"}, "measured": ["Measured at 293 K: a = 3.567 Å (Houben et al., Journal of Applied Crystallography, 2023; COD 2300702). The relaxed volume is 1.3% smaller."], "notes_on_the_results": {"notes": ["Relaxed C: space group Fd-3m, 2 atoms in the primitive cell, 5.60 Å³ per atom, 3.56 g/cm³", "Neighbours: C has 4 C at 1.54 Å.", "Formation energy: 0.050 eV per atom, from graphite (space group P6_3/mmc).", "Magnetism: no moments survive from a start with parallel spins.", "Band gap (MS2): 4.78 eV, indirect, from Γ to a point near k = (0.75, 0, 0). The least direct gap is 6.68 eV, at Γ. Here k is in the reciprocal axes of the conventional cell."]}, "run_times": {"this_calculation": ["VASP, MS2 single point, 2 runs (2 atoms): 13 s (12×12×12 k-mesh) and 14 s (7×7×7 k-mesh, spin-polarised, light settings) on 4 vCPUs (AMD EPYC).", "The learned potential PET-OMat, finite-difference Hessian to precondition DFT's relaxation (2 atoms): 9 s on 4 vCPUs (AMD EPYC).", "VASP, MS2 relaxation (2 atoms, 7×7×7 k-mesh, 2 steps): 16 s on 4 vCPUs (AMD EPYC).", "VASP, MS2 single point with band energies (2 atoms, 9×9×9 k-mesh, bands at 154 k-points): 36 s on 4 vCPUs (AMD EPYC).", "Together these used 5.9 vCPU-minutes."]}}